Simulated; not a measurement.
{"formula": "Sc2MgZr", "space_group": "P4/mmm", "property": "relaxed structure and formation energy", "method": {"name": "r²SCAN", "program": "dft", "known_error": "On alloys and other crystals with few anions or none in our tests, it missed measured formation enthalpies by 0.05 eV per atom and volumes by 1.5% on average. Its competing phases and elements may have used any of our builds. Put on one zero, their energies agreed within 0.13 meV per atom in nine of ten, but about one magnetic run in fifty ended in another state."}, "notes": ["A learned potential took the relaxation's first steps, and DFT finished it. No distortion of lower symmetry was looked for, except any that an order of spins or orbitals brings, so the crystal may be unstable against one.", "The hull is built from a list of measured and predicted phases of these elements, in the same method. Most of those were relaxed by a learned potential and then loosely by DFT, which in a few left the potential's cell as it was.", "In our tests the cohesive energies of 22 transition metals missed by 0.4 eV per atom on average, and a compound carries its elements' errors in proportion.", "The states at the Fermi level are averaged over about 0.1 eV.", "The formation energy is relative to hcp Sc (ferromagnetic in r²SCAN, unlike the real metal; the moments lower that metal by about 40 meV per Sc atom), hcp Mg and ω-Zr (lower in r²SCAN than its usual form).", "Our list of phases has no other structure of this formula, so none was compared."], "values": {"formation_energy_eV_per_atom": -0.032, "energy_above_hull_meV_per_atom": 0, "cohesive_energy_eV_per_atom": 3.9, "band_gap_eV": 0.0, "states_at_fermi_level_per_eV_per_atom": 0.96, "unenhanced_sommerfeld_coefficient_mJ_per_K2_per_mol_of_atoms": 2.25, "density_g_per_cm3": 3.58, "volume_Å3_per_atom": 23.8, "magnetic_order": "none", "dimensions_of_bonding": 3, "is_polar": false, "nearest_neighbours_Å": {"Sc–Zr": 3.18, "Sc–Mg": 3.23}, "neighbours": {"Sc": "4 Zr at 3.18 Å, 4 Mg at 3.23 Å and 4 Sc at 3.28 Å [cuboctahedron]", "Mg": "8 Sc at 3.23 Å and 4 Mg at 3.28 Å [cuboctahedron]", "Zr": "8 Sc at 3.18 Å and 4 Zr at 3.28 Å [cuboctahedron]"}, "lowest_mixture_of_other_formulas": [{"formula": "ScMg2Zr", "space_group": "P4mm", "share_of_atoms": 0.5, "formation_energy_eV_per_atom": -0.057, "structure_is_from": "Alexandria"}, {"formula": "Sc", "share_of_atoms": 0.359}, {"formula": "ScZr8", "space_group": "P6/mmm", "share_of_atoms": 0.141, "formation_energy_eV_per_atom": -0.02, "structure_is_by_analogy": true}], "energy_above_that_mixture_meV_per_atom": -1}, "structure": {"cell": {"a": 3.281, "c": 8.844}, "sites": [["Sc", "2g", 0, 0, 0.2538], ["Mg", "1c", 0.5, 0.5, 0], ["Zr", "1d", 0.5, 0.5, 0.5]], "relaxed_in": "r²SCAN", "before_relaxation": {"source": "a calculated one from the Open Quantum Materials Database", "space_group": "P4/mmm", "cell": {"a": 3.252, "c": 8.854}, "sites": [["Sc", "2g", 0, 0, 0.2552], ["Mg", "1c", 0.5, 0.5, 0], ["Zr", "1d", 0.5, 0.5, 0.5]]}}, "notes_on_the_results": {"notes": ["The relaxed crystal is itself among the listed phases, one from OQMD.", "No lower state came from starting with parallel or opposed spins."]}, "run_times": {"relaxation_and_ground_state": ["The learned potential PET-MAD, first guess at the structure, which DFT may not use (4 atoms): 11 s on 4 vCPUs (AMD EPYC).", "r²SCAN single point, 17 runs: from 5 s (4 atoms, 324 k-points, light settings) to 14 s (8 atoms, 200 k-points, spin-polarised, light settings) on 4 vCPUs (AMD EPYC), summing to 2.5 min.", "r²SCAN relaxation (4 atoms, 384 k-points, 5 steps): 10 s on 4 vCPUs (AMD EPYC).", "r²SCAN relaxation (4 atoms, 2,250 k-points, 5 steps): 11 s on 16 vCPUs (AMD EPYC).", "r²SCAN single point with band energies (4 atoms, 432 k-points, bands at 211 k-points): 8 s on 4 vCPUs (AMD EPYC).", "Together these used 15 vCPU-minutes."]}}